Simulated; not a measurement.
{"formula": "Ca2Pd2In", "space_group": "C2/c", "property": "plasma frequency and Fermi velocity", "method": {"name": "r²SCAN", "program": "The DFT code and BoltzTraP2 26.3.1", "known_error": "In our tests on 28 metals, its plasma frequencies missed the measured ones by 13% in the median and were mostly too high, most of all in the magnets Fe and FeSn, at 1.7 and 2.6 times the measured."}, "notes": ["BoltzTraP2 interpolated the bands from 1944 irreducible k-points. The sums over the Fermi surface are at 300 K, without spin–orbit coupling. The plasma frequency is Drude's, unscreened. All electrons are taken to have one mean free path λ, which isn't calculated. Correlations that make electrons heavier are left out."], "caution": "Some of these results are doubtful; see the notes after them.", "values": {"plasma_frequency_eV": 2.87, "rms_fermi_velocity_1e5_m_per_s": 4.99, "resistivity_times_mean_free_path_1e-16_ohm_m2": 33.5, "lowest_plasma_frequency_eV": 2.45, "highest_plasma_frequency_eV": 3.51, "resistivity_times_mean_free_path_along_best_axis_1e-16_ohm_m2": 25.1, "resistivity_times_mean_free_path_along_worst_axis_1e-16_ohm_m2": 42.6}, "structure": {"cell": {"a": 10.148, "b": 5.73, "c": 8.157, "beta": 104.75}, "sites": [["Ca", "8f", 0.1489, 0.1472, 0.1494], ["Pd", "8f", 0.1338, 0.362, 0.5028], ["In", "4e", 0, 0.6519, 0.25]], "relaxed_in": "r²SCAN", "starting_structure": "a calculated one from the Materials Project"}, "ground_state": {"method": "r²SCAN", "program": "dft", "energy_above_hull_meV_per_atom": 0, "magnetic_order": "none"}, "notes_on_the_results": {"notes": ["The plasma frequency is 3.51 eV normal to the ab plane, 2.52 along b and 2.45 along a, with a root mean square of 2.87.", "The resistivity times λ is 25.1 × 10⁻¹⁶ Ω m² at 3° from the normal to the ab plane, 38.2 at 3° from a and 42.6 along b, with a harmonic mean of 33.5.", "A check of the slopes at some points suggests that the interpolation makes the plasma frequency about 6% too low."]}, "run_times": {"this_property": ["r²SCAN single point with band energies, 8 runs (10 atoms, 200 k-points): from 10 s (bands at 93 k-points) to 45 s (bands at 972 k-points) on 16 vCPUs, summing to 3.1 min.", "BoltzTraP2, band interpolation and Boltzmann transport, 4 runs (10 atoms, 7 bands): from 4 s (93 irreducible k-points) to 16 s (1,944 irreducible k-points) on 4 vCPUs (Intel Xeon), summing to 29 s.", "Together these used 52 vCPU-minutes."]}}